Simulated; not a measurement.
{"formula": "BP", "space_group": "F-43m", "property": "relaxed structure and ground state", "method": {"name": "LAK", "program": "VASP 6.6.1", "in_general": "The crystal is relaxed with density functional theory in VASP, a plane-wave PAW code, using LAK, a meta-GGA functional, with spin. DFT starts from a learned potential's guess (PET-MAD or PET-OMat) where that lies near the starting structure, and from the starting structure too where the guess goes far. A few collinear magnetic orders are tried wherever a moment survives, and the relaxation keeps the starting symmetry unless such an order lowers it. All this is at 0 K, for perfectly ordered crystals, without zero-point energy, spin–orbit coupling, a Hubbard U or long-range dispersion forces. VASP gives the energies, forces and stresses, and our own optimiser moves the atoms and the cell, with the stress corrected for the finite cutoff."}, "values": {"volume_Å3_per_atom": 11.83, "density_g_per_cm3": 2.93, "formation_energy_eV_per_atom": -0.502, "band_gap_eV": 1.81, "least_direct_gap_eV": 3.78, "magnetic_order": "none"}, "structure": {"cell": {"a": 4.557}, "sites": [["B", "4a", 0, 0, 0], ["P", "4c", 0.25, 0.25, 0.25]], "relaxed_in": "LAK", "starting_structure": "a measured one from the Crystallography Open Database", "before_relaxation": {"space_group": "F-43m", "cell": {"a": 4.55}, "sites": [["B", "4a", 0, 0, 0], ["P", "4c", 0.25, 0.25, 0.25]]}}, "measured": ["Measured at an unlisted temperature: a = 4.538 Å (Wyckoff, Crystal Structures, volume 1, 1963; COD 9008835). The relaxed volume is 1.3% larger.", "The calculation began from the structure of COD 1541726 (Nature (London) 179, 1075, 1957)."], "notes_on_the_results": {"notes": ["Relaxed BP: space group F-43m, 2 atoms in the primitive cell, 11.83 Å³ per atom, 2.93 g/cm³", "Neighbours: B has 4 P at 1.97 Å. P has 4 B at 1.97 Å.", "Formation energy: −0.502 eV per atom, from α-rhombohedral B (space group R-3m) and black P (space group Cmce; measured enthalpies start from red P or else from white P, which lies higher).", "Magnetism: no moments survive from a start with parallel spins.", "Band gap (LAK): 1.81 eV, indirect, from Γ to a point near k = (0.82, 0, 0). The least direct gap is 3.78 eV, at Γ. Here k is in the reciprocal axes of the conventional cell."]}, "run_times": {"this_calculation": ["VASP, LAK single point, 2 runs (2 atoms): 8 s (6×6×6 k-mesh, spin-polarised, light settings) and 8 s (9×9×9 k-mesh) on 4 vCPUs (AMD EPYC).", "The learned potential PET-OMat, finite-difference Hessian to precondition DFT's relaxation (2 atoms): 8 s on 4 vCPUs (AMD EPYC).", "VASP, LAK relaxation (2 atoms, 6×6×6 k-mesh, 3 steps): 14 s on 4 vCPUs (AMD EPYC).", "VASP, LAK single point with band energies (2 atoms, 7×7×7 k-mesh, bands at 105 k-points): 20 s on 4 vCPUs (AMD EPYC).", "Together these used 3.9 vCPU-minutes."]}}